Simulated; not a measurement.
{"formula": "KH3PO3F", "space_group": "P2_1/c", "property": "band gap under pressure", "method": {"name": "r²SCAN, from cells of slightly less and more volume with the shape and atoms relaxed, at 0 K", "program": "dft", "known_error": "In our tests of r²SCAN on nine mostly stiff crystals without moments, the gap's dE/d ln V was on average 1.0 eV from the measured one and its dE/dP 7 meV per GPa, though a soft crystal's error per GPa can be many times that."}, "notes": ["The remaining notes are on the crystal's structure and ground state.", "The gap in r²SCAN is typically 20 to 30% too narrow, by our tests."], "structure": {"cell": {"a": 6.489, "b": 10.817, "c": 7.768, "beta": 125.33}, "sites": [["K", "4e", 0.059, 0.1833, 0.4492], ["H", "4e", 0.2781, 0.0343, 0.8741], ["H", "4e", 0.2844, 0.5586, 0.7334], ["H", "4e", 0.418, 0.7197, 0.0548], ["P", "4e", 0.3968, 0.0425, 0.2062], ["O", "4e", 0.2241, 0.0713, 0.9623], ["O", "4e", 0.337, 0.5095, 0.2177], ["O", "4e", 0.3709, 0.1526, 0.3142], ["F", "4e", 0.255, 0.7303, 0.4569]], "relaxed_in": "r²SCAN", "starting_structure": "a measured one from the Crystallography Open Database"}, "values": {"gap_slope_with_pressure_meV_per_GPa": 244, "gap_slope_with_log_volume_eV": -3.67, "least_direct_gap_slope_with_log_volume_eV": -3.76, "hydrostatic_bulk_modulus_GPa": 15.0}, "ground_state": {"method": "r²SCAN", "program": "dft", "energy_above_hull_meV_per_atom": 14, "band_gap_eV": 7.4, "magnetic_order": "none"}, "notes_on_the_results": {"notes": ["With 2% less and more volume (steps of 0.02 in ln V), and the shape and atoms relaxed, the pressure changes by +0.33 and −0.28 GPa, which is a bulk modulus of 15.0 GPa. Each 1% of volume changes a by 0.22%, b by 0.51% and c by 0.33%, and the angles too.", "The r²SCAN gap changes by +74 meV when squeezed and by −73 meV when stretched, so dE/d ln V is −3.67 eV and dE/dP is 243.7 meV per GPa.", "The least direct gap changes by +77 meV when squeezed and by −74 meV when stretched, so its dE/d ln V is −3.76 eV and its dE/dP is 250.0 meV per GPa."]}, "run_times": {"this_property": ["r²SCAN relaxation in a fixed cell, 9 runs (36 atoms, 96 k-points): from 21 s (5 steps) to 54 s (8 steps) on 16 vCPUs (AMD EPYC), summing to 5.0 min.", "r²SCAN single point with band energies, 3 runs (36 atoms, 24 k-points): from 9 s (bands at 36 k-points) to 13 s (bands at 39 k-points) on 16 vCPUs (AMD EPYC), summing to 33 s.", "Together these used 88 vCPU-minutes."]}}